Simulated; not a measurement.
{"formula": "ZrTiPd", "space_group": "Amm2", "property": "electric field gradients and quadrupole couplings", "method": {"name": "r²SCAN", "program": "our DFT code", "known_error": "In our tests on 74 crystals, none a known magnet or with a U, 83 quadrupole couplings lay typically 10% from the measured ones, but small ones can be far off, and in four salts with nearly degenerate d orbitals Fe's Mössbauer splittings were mostly 1.6 to 3 times too large."}, "notes": ["The gradients are for atoms at rest. Vzz is the tensor's principal value of largest size. A coupling is the size of eQVzz/h, for the isotope's tabulated quadrupole moment Q (Stone, IAEA, INDC(NDS)-0833, 2021). A site's number counts its element's sites in the structure's order.", "The gradients are those of the magnetic state, whose order, uneven filling of the orbitals or slight distortion can give a site a gradient or an asymmetry that the structure's symmetry forbids. Where it makes a site's atoms differ, the largest is given. An NQR line leaves out the hyperfine field of that order, which would split it."], "caution": "Some of these results are doubtful; see the notes after them.", "values": {"sites": {"Zr1": {"Vzz_1e21_V_per_m2": -2.21, "asymmetry": 0.14, "isotope": "91Zr", "quadrupole_coupling_size_MHz": 9.39, "highest_NQR_line_MHz": 2.81}, "Zr2": {"Vzz_1e21_V_per_m2": -3.45, "asymmetry": 0.91, "isotope": "91Zr", "quadrupole_coupling_size_MHz": 14.7, "highest_NQR_line_MHz": 3.95}, "Ti1": {"Vzz_1e21_V_per_m2": 3.7, "asymmetry": 0.8, "Vzz_axis": "along c", "isotope": "49Ti", "quadrupole_coupling_size_MHz": 22.1, "highest_NQR_line_MHz": 4.41}, "Ti2": {"Vzz_1e21_V_per_m2": -1.59, "asymmetry": 0.11, "Vzz_axis": "along c", "isotope": "49Ti", "quadrupole_coupling_size_MHz": 9.51, "highest_NQR_line_MHz": 2.03}, "Ti3": {"Vzz_1e21_V_per_m2": -2.69, "asymmetry": 0.68, "Vzz_axis": "along a", "isotope": "49Ti", "quadrupole_coupling_size_MHz": 16.0, "highest_NQR_line_MHz": 3.27}, "Pd1": {"Vzz_1e21_V_per_m2": 8.72, "asymmetry": 0.21, "isotope": "105Pd", "quadrupole_coupling_size_MHz": 139, "highest_NQR_line_MHz": 41.4}, "Pd2": {"Vzz_1e21_V_per_m2": 4.69, "asymmetry": 0.93, "isotope": "105Pd", "quadrupole_coupling_size_MHz": 74.8, "highest_NQR_line_MHz": 20.0}}}, "structure": {"cell": {"a": 8.597, "b": 5.466, "c": 9.233}, "sites": [["Zr", "4c", 0.1932, 0, 0], ["Zr", "4c", 0.3112, 0, 0.3353], ["Ti", "2a", 0, 0, 0.4885], ["Ti", "2b", 0.5, 0, 0.8059], ["Ti", "4d", 0, 0.2432, 0.2522], ["Pd", "4c", 0.2453, 0, 0.6633], ["Pd", "4e", 0.5, 0.2432, 0.0557]], "relaxed_in": "r²SCAN", "starting_structure": "a calculated one from the Materials Project"}, "ground_state": {"method": "r²SCAN", "program": "our DFT code", "energy_above_hull_meV_per_atom": 49, "magnetic_order": "ferromagnetic", "kind_of_order_is_decided_in_this_method": false}, "notes_on_the_results": {"notes": ["The gradient at Pd1 and Pd2 is what is left of large parts that cancel. In our repeats of gradients over 0.3 × 10²¹ V/m² that passed our other checks, our DFT code's and VASP's sizes differed by over a quarter at 3 of 36 sites of Pd and 12 of 55 of Pt.", "At Zr1, Zr2, Pd1 and Pd2, a coarser mesh of k-points may change the gradient by up to a quarter, or by 0.04 × 10²¹ V/m² where it is small.", "Where the asymmetry is near 1, Vzz's sign and axis say little.", "The remaining notes are on the crystal's structure and ground state.", "The magnetic order is undecided, since the lowest states are too close to rank with confidence. DFT often gives a metal weak moments that the real one lacks, so this one's may not be real."]}, "run_times": {"this_property": ["Our DFT code, r²SCAN single point with electric field gradients, 2 runs (12 atoms, spin-polarised): 2.3 min (500 k-points) and 4.4 min (1,008 k-points) on 16 vCPUs (Intel Xeon)."]}}